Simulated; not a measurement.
{"formula": "Fe3ZnC", "space_group": "R-3m", "property": "Bader charges", "method": {"name": "r²SCAN, with Bader's analysis of the density", "program": "our DFT code", "known_error": "In our tests on over 100 crystals, our DFT code's and VASP's mean charges of an element differed by 0.01 e in the median, and by about 0.3 e at most, in perchlorates, where our DFT code's match a calculation with all the electrons."}, "notes": ["A Bader charge is not an oxidation state: in a salt it's usually smaller, and in an alloy it also counts how the atoms share the space.", "Our own script averages the atoms' charges, and gives any maximum of the density on a bond between two like atoms of a non-metal or metalloid to those atoms.", "Electrons between the atoms, as in an electride, count as an atom's unless the density has a maximum there.", "The remaining notes are on the crystal's structure and ground state.", "r²SCAN puts the magnetic metals Cr, Fe and Co too low in energy beside many of their compounds, so one that has been made can seem unstable, most of all where that element is among its competing phases.", "r²SCAN can give a metal moments that are too large, or that the real one lacks, and can choose the wrong order."], "structure": {"cell": {"a": 5.298, "c": 6.99}, "sites": [["Fe", "9d", 0.5, 0, 0.5], ["Zn", "3b", 0, 0, 0.5], ["C", "3a", 0, 0, 0]], "relaxed_in": "r²SCAN", "starting_structure": "a calculated one from the Materials Project"}, "values": {"mean_charges_e": {"Fe": 0.52, "Zn": -0.05, "C": -1.5}, "mean_basin_volumes_Å3": {"Fe": 11.2, "Zn": 13.9, "C": 9.2}}, "ground_state": {"method": "r²SCAN", "program": "our DFT code", "energy_above_hull_meV_per_atom": 97, "magnetic_order": "antiferromagnetic"}, "notes_on_the_results": {"notes": ["The remaining notes are on the crystal's structure and ground state.", "The crystal's relaxation began in space group Pm-3m with 5 atoms in the primitive cell, and didn't keep that symmetry."]}, "run_times": {"this_property": ["Our DFT code, r²SCAN single point with Bader charges (10 atoms, 800 k-points, spin-polarised): 19 s on 16 vCPUs (AMD EPYC)."]}}